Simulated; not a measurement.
{"formula": "Cr4Rh2Ir3", "space_group": "C2/m", "property": "orbital make-up of the electronic states", "method": {"name": "r²SCAN, with Löwdin's projections of the states", "program": "our DFT code", "known_error": "In our tests on 61 crystals, our DFT code and VASP agreed within 0.05 eV on a centre and 1 point on a share nine times in ten, but another choice of orbitals often changes a share by 10 to 60% of itself, and typically moves a centre by 0.1 eV, or by 0.3 for an early metal's d and 0.7 for a metal's p."}, "notes": ["Our DFT code projects the states on free atoms' orbitals, made orthogonal by Löwdin's method, and our own script averages over energy, so counts and shares are approximate.", "A shell's centre is the mean energy of the middle 80% of its filled states, over all its element's atoms, and its marks are the means around their 10% and 90% points. Its count includes its share of the bonds, so a formally empty shell has one too.", "Energies are from the Fermi level, and states are counted down to −12 eV, or −17 for Cr 3d. A shell may have gaps between its marks, so its centre is a mean and needn't be a level. Weight in a distant band can pull a mark far out, and the centre too.", "Densities of states are of both spins, and are converged to about 5%, except beside narrow peaks and in dips. Those at the Fermi level are averaged over about 0.1 eV, so beside a steep edge they take in its tail.", "The rest of the states lies in shells that aren't named, such as most elements' outer s, or in no orbital, as between the atoms. Most metals' empty p shells aren't projected on, so their neighbours' counts and shares take in part of that weight.", "These states are calculated without spin–orbit coupling, which would split Ir 5d.", "The remaining notes are on the crystal's structure and ground state.", "r²SCAN puts the magnetic metals Cr, Fe and Co too low in energy beside many of their compounds, so one that has been made can seem unstable, most of all where that element is among its competing phases.", "r²SCAN can give a metal moments that are too large, or that the real one lacks, and can choose the wrong order.", "r²SCAN's large moments on Cr made several metals' volumes over 5% too large in our tests."], "values": {"filled_shells": {"Cr 3d": {"electrons_per_atom": 4.9, "centre_eV": -2.05, "lower_mark_eV": -4.8, "upper_mark_eV": -0.5}, "Rh 4d": {"electrons_per_atom": 8.2, "centre_eV": -3.02, "lower_mark_eV": -5.3, "upper_mark_eV": -0.9}, "Ir 5d": {"electrons_per_atom": 7.9, "centre_eV": -3.35, "lower_mark_eV": -5.5, "upper_mark_eV": -0.8}}, "states_at_the_fermi_level_per_eV_per_atom": 0.86, "mean_states_per_eV_per_atom_in_ranges_from_the_fermi_level": {"−1.5 to 0 eV": 1.34, "−0.3 to 0 eV": 0.98, "0 to 0.3 eV": 0.74, "0 to 1.5 eV": 0.71}, "shares_at_the_fermi_level_percent": {"Cr 3d": 42, "Ir 5d": 32, "Rh 4d": 14, "the rest": 13}, "states_at_the_fermi_level_per_eV_per_atom_of_its_element": {"Cr 3d": 0.8, "Rh 4d": 0.54, "Ir 5d": 0.82}}, "structure": {"cell": {"a": 8.408, "b": 3.813, "c": 8.042, "beta": 107.57}, "sites": [["Cr", "4i", 0.0068, 0, 0.3307], ["Cr", "4i", 0.3348, 0, 0.109], ["Rh", "4i", 0.3295, 0, 0.7769], ["Ir", "2a", 0, 0, 0], ["Ir", "4i", 0.3372, 0, 0.4458]], "relaxed_in": "r²SCAN", "starting_structure": "a calculated one from the Alexandria database"}, "ground_state": {"method": "r²SCAN", "program": "our DFT code", "energy_above_hull_meV_per_atom": 38, "magnetic_order": "antiferromagnetic"}, "notes_on_the_results": {"notes": ["Within 1.5 eV of the Fermi level the density of states, per eV and atom and averaged over about 0.1 eV, is highest (1.53) at −1.25 eV. Within 1.5 eV of the Fermi level it is lowest (0.59) at the upper end of that range."]}, "run_times": {"this_property": ["Our DFT code, r²SCAN single point with density of states (18 atoms, 500 k-points, 2,592-point k-mesh for the density of states, spin-polarised): 12 min on 16 vCPUs (Intel Xeon)."]}}